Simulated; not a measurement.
{"formula": "K2MnO4", "space_group": "Pnma", "property": "effective masses", "method": {"name": "r²SCAN+U without spin–orbit coupling or phonons, as the bare bands' conductivity masses, averaged over each edge's carriers at 300 K", "program": "The DFT code and BoltzTraP2 26.3.1"}, "notes": ["A carrier's mass is the harmonic mean over directions.", "The distance to the next band is the least at one k-point, among the states within 0.1 eV of the edge.", "A density-of-states mass is that of one band with both spins which would hold as many carriers.", "The moments are held in their order, which a real crystal may have lost at 300 K. Another order, even of nearly the same energy, can halve or double a heavy mass.", "These masses can depend strongly on the U, and with the same U two codes differed by a quarter in one of our tests. Real carriers in such a crystal may hop as small polarons, which are left out.", "The remaining notes are on the crystal's structure and ground state.", "In our tests on oxides, the gap in r²SCAN with a U missed measured ones by 0.5 eV on average, and was about as often too wide as too narrow.", "r²SCAN+U can choose the wrong magnetic order, or give one to a crystal that really has none."], "caution": "Some of these results are doubtful; see the notes after them.", "values": {"electron_mass_mₑ": 4.4, "electron_masses_by_direction_mₑ": {"along b": 2.9, "along a": 5.0, "along c": 7.6}, "electron_density_of_states_mass_mₑ": 2.6, "effective_density_of_conduction_states_at_300_K_per_cm3": 1e+20, "conduction_bottom_at": "Γ", "distance_to_the_next_conduction_band_of_its_spin_eV": 0.0, "distance_to_the_conduction_bottom_of_the_other_spin_eV": 0.92, "hole_mass_mₑ": 5.1, "hole_masses_by_direction_mₑ": {"along b": 2.8, "along c": 6.7, "along a": 13}, "hole_density_of_states_mass_mₑ": 3.5, "effective_density_of_valence_states_at_300_K_per_cm3": 1.6e+20, "valence_top_at": "Γ", "distance_to_the_next_valence_band_of_its_spin_eV": 0.0, "distance_to_the_valence_top_of_the_other_spin_eV": 1.53}, "structure": {"cell": {"a": 7.628, "b": 5.812, "c": 10.321}, "sites": [["K", "4c", 0.0145, 0.25, 0.1965], ["K", "4c", 0.3377, 0.25, 0.9133], ["Mn", "4c", 0.2708, 0.25, 0.5785], ["O", "4c", 0.2038, 0.25, 0.427], ["O", "4c", 0.4848, 0.25, 0.5818], ["O", "8d", 0.1919, 0.0218, 0.6513]], "relaxed_in": "r²SCAN+U (U = 1.7 eV on Mn)", "starting_structure": "a calculated one from the Materials Project"}, "ground_state": {"method": "r²SCAN+U", "program": "dft", "energy_above_hull_meV_per_atom": 0, "magnetic_order": "ferromagnetic", "kind_of_order_is_decided_in_this_method": false}, "notes_on_the_results": {"notes": ["The gap of these bands, 0.27 eV, is well under HSE06's, 1.83, but HSE06 can overstate the gaps of such compounds, so either may be the nearer.", "The real crystal may be a metal, without these band edges.", "The remaining notes are on the crystal's structure and ground state.", "The magnetic order is undecided, since the lowest states are too close to rank with confidence.", "The gap depends on the order: in r²SCAN+U and on the same k-points, another state, with opposed spins and no net moment, has a gap that is 0.20 eV wider."], "on_the_method": {"known_error": "We have no test on magnets or on bands as narrow as its electrons' and holes', whose masses depend strongly on the functional and the U, and whose real carriers often hop as small polarons."}}, "run_times": {"this_property": ["r²SCAN+U single point with band energies, 5 runs (28 atoms, 90 k-points, spin-polarised): from 39 s (bands at 30 k-points) to 90 s (bands at 320 k-points) on 16 vCPUs (AMD EPYC), summing to 5.2 min.", "BoltzTraP2, band interpolation and Boltzmann transport (28 atoms, 8 bands, 175 irreducible k-points): 4 s on 4 vCPUs (AMD EPYC).", "Together these used 83 vCPU-minutes."]}}